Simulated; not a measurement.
{"material": "amorphous SiO₂/largely crystalline HfO₂ with an oxide layer of 50% Dy and 50% Lu", "family": "dipole layers between amorphous silica and largely crystalline hafnia", "design": {"dopant": "Lu", "codopant": "Dy", "share": 50}, "added_cations_1e14_per_cm2": {"Dy": 3.63, "Lu": 3.63}, "method": "Learned potentials made this structure. NEP89 quenched the two films, and PET-MAD relaxed them, and then, with every mass set to 25 u, melted the middle of the stack at 5000 K, held it at 3200 K for 4.5 ps, cooled it to 1400 K in 9 ps and then to 100 K, and relaxed it. r²SCAN in our DFT code at 500 eV (PAW, Γ point, dipole correction) then relaxed it for up to 12 steps, towards 0.12 eV/Å. Atoms tagged 0 stayed where the potentials put them, and those tagged 2 moved as one body. The undoped stacks' and crystalline oxides' values were calculated beforehand in our DFT code, with the same PAW files. A threshold shift is the vacuum step of a blank, which is the same stack with a layer of HfO₂, less this stack's. The learned potential is poor for open 4f shells, so it melted Y in place of Dy, and only the DFT relaxation tells the two apart. There Dy is trivalent, with its 4f electrons held in the core, so their levels are left out of the gap.", "check_against_measurements": "This method missed its check: for six elements, differences between mean shifts were 0.32 V off, where 0.25 was allowed and predicting no change gives 0.44. That supports a large change's direction, and not its size. The other quantities are unchecked. Measured with Dy alone, in other stacks: about −0.25 V from a 1 nm cap, of which an unknown share reached the interface (Van Elshocht et al., Journal of Vacuum Science and Technology B 27, 209, 2009). No measured shift was compared for Lu.", "limits": "There is no silicon channel, gate metal or fixed charge, and the layer was put at the interface by hand. The potentials have no explicit long-range electrostatics. PET-MAD's energies favour large dipoles more than r²SCAN's do, so it probably exaggerates differences between layers. The slab's free faces can set its gap. The melt's height is fixed by an assumed volume for each oxide, which the added thickness mostly repeats.", "note": "This is one small glass. Its step scatters from glass to glass by 0.6 to 1.2 V, depending on the layer, so only the mean of many is a prediction. A state's shares are as our DFT code divides it among the atoms, and another division would give other shares.", "caution": "Some of these results are doubtful; see the notes after them.", "zero_of_the_shifts": "The blank only adds HfO₂ to HfO₂, which should shift nothing, yet its vacuum step lies 0.26 ± 0.05 V from that of the stack with no layer, for an unknown cause. So the zero of these shifts is unsure by about that much, and those from the blank were mostly more negative than the measured ones.", "threshold_shift_of_all_cells_V": {"mean": -0.386, "standard_error": 0.072, "cells": 128, "mean_from_the_stack_with_no_layer": -0.121}, "r2SCAN": {"vacuum_step_hafnia_less_silica_eV": 0.258, "slab_gap_eV": 3.323, "highest_filled_state_shares": {"Si": 0.0, "O": 0.95, "Hf": 0.05, "Lu": 0.0, "Dy": 0.0}, "lowest_empty_state_shares": {"Si": 0.03, "O": 0.5, "Hf": 0.38, "Lu": 0.07, "Dy": 0.03}, "threshold_shift_V": -1.418, "largest_force_left_eV_per_angstrom": 0.095, "dopants": {"Dy": {"effective_coordination_number": 5.75, "oxygen_bond_angstrom": 2.272, "share_of_its_oxygens_on_Si": 0.5, "share_of_its_oxygens_on_Hf": 0.59}, "Lu": {"effective_coordination_number": 5.37, "oxygen_bond_angstrom": 2.205, "share_of_its_oxygens_on_Si": 0.68, "share_of_its_oxygens_on_Hf": 0.47}}, "Si_O_Si_bridges": 37, "oxygens_on_one_Si": 22, "O_O_bonds": 0}, "structure_from_the_learned_potentials": {"cell_angstrom": [10.5, 10.5, 30.0], "elements": "Si Si O O Si O Si O Si Si O O O O O O Si O O Si O O Si O O O O O Si O O O O Si O O Si Si O O Si O Si Si O O Si Si O O O O O O Si O O O O O O O Si O O Si O Si Si O O Si O O O O O O Hf O Hf O O O Hf O O O O O O O Hf O O Hf O O O Hf O Hf Hf Hf Hf O Hf O Hf Hf O Hf O O O O O Hf O O Hf Hf O O Hf Hf O O O O O O O O O Hf Hf O O O Hf O Hf Hf O Lu O Lu Lu O Dy O O Dy Dy O O O Lu Dy O O O O", "tags": "01010000111000011101111001001111111001100001110001010110001110011110111022211112211121111122122211112122122121122121211221212111121112221121111211111111111111111111", "positions_angstrom": [[4.026, 0.804, 6.444], [9.065, 4.212, 10.849], [7.85, 9.579, 5.598], [6.815, 7.363, 10.237], [6.425, 9.243, 6.356], [7.815, 1.216, 8.812], [9.622, 6.257, 6.273], [5.628, 2.714, 9.091], [2.949, 6.778, 10.324], [2.947, 2.252, 11.3], [1.679, 6.27, 9.424], [0.784, 2.546, 5.753], [5.471, 4.987, 5.804], [0.204, 5.222, 5.573], [9.85, 6.064, 7.892], [4.299, 6.886, 9.358], [7.082, 2.303, 9.715], [1.507, 9.81, 9.5], [6.724, 6.075, 7.865], [5.911, 6.448, 9.301], [9.51, 3.14, 12.007], [3.726, 3.635, 10.69], [9.621, 3.394, 13.594], [9.876, 7.841, 5.926], [8.093, 5.905, 5.764], [2.82, 8.289, 10.953], [2.8, 4.302, 5.692], [1.184, 4.244, 7.766], [6.982, 8.767, 11.097], [6.862, 1.811, 11.25], [9.614, 1.968, 14.354], [2.317, 1.75, 9.88], [6.111, 0.478, 13.405], [4.683, 3.95, 9.399], [5.674, 5.036, 10.133], [3.598, 0.368, 7.977], [8.024, 10.09, 8.721], [1.547, 9.34, 11.013], [5.545, 9.414, 11.193], [4.524, 2.376, 6.288], [1.084, 0.961, 6.056], [5.212, 10.276, 5.972], [9.383, 9.387, 6.168], [0.308, 8.46, 13.257], [10.436, 4.499, 10.056], [5.221, 4.099, 16.23], [1.238, 4.073, 6.154], [2.177, 0.593, 8.766], [4.113, 4.438, 7.945], [2.002, 10.473, 12.048], [6.049, 7.687, 5.957], [3.049, 5.987, 11.795], [2.629, 0.649, 5.576], [8.111, 9.584, 10.232], [5.753, 1.676, 12.404], [6.734, 9.429, 7.958], [9.28, 9.691, 7.773], [1.032, 0.646, 7.644], [8.07, 3.556, 9.761], [0.308, 4.346, 14.176], [0.294, 8.501, 11.609], [10.432, 10.447, 5.475], [4.257, 4.004, 6.387], [4.291, 1.361, 11.748], [8.445, 5.504, 11.489], [3.944, 0.061, 18.147], [1.887, 8.227, 13.742], [0.467, 5.274, 8.786], [3.934, 5.095, 16.201], [7.656, 8.539, 12.567], [5.187, 3.302, 19.661], [6.55, 6.152, 6.271], [5.485, 9.761, 23.713], [7.951, 8.342, 22.371], [2.936, 9.885, 23.827], [0.071, 1.626, 17.951], [2.017, 8.254, 17.924], [0.296, 1.177, 21.869], [1.262, 6.244, 17.876], [10.458, 9.912, 23.87], [9.787, 1.338, 23.517], [5.222, 1.031, 17.896], [0.298, 8.149, 21.89], [4.504, 8.396, 14.519], [9.554, 4.675, 23.384], [2.174, 2.683, 12.612], [6.763, 8.001, 17.664], [7.203, 6.742, 20.374], [8.886, 10.484, 16.333], [0.355, 4.752, 21.84], [3.047, 6.542, 23.754], [7.975, 4.49, 22.2], [3.923, 4.739, 20.01], [0.551, 3.001, 23.663], [8.42, 6.368, 23.844], [6.707, 9.946, 22.144], [8.328, 4.349, 14.046], [9.543, 9.297, 18.514], [7.748, 1.895, 18.842], [2.632, 8.567, 15.744], [5.515, 1.286, 21.908], [2.881, 8.19, 19.772], [4.19, 8.224, 23.265], [1.88, 2.997, 22.138], [6.087, 8.044, 19.593], [2.703, 8.251, 21.851], [1.592, 9.948, 22.22], [5.219, 5.099, 21.65], [4.242, 1.038, 23.518], [1.745, 2.898, 17.853], [9.959, 6.982, 17.333], [9.612, 8.017, 23.422], [0.36, 6.428, 23.726], [5.332, 8.328, 21.582], [2.78, 4.789, 21.91], [2.592, 0.903, 18.263], [5.768, 1.728, 24.525], [5.978, 7.427, 15.498], [4.422, 6.795, 19.448], [8.638, 2.948, 24.226], [6.916, 6.316, 22.327], [8.697, 1.825, 17.173], [8.026, 0.858, 22.796], [8.226, 3.748, 16.605], [4.31, 4.925, 23.419], [8.56, 8.523, 16.983], [2.107, 2.519, 16.001], [1.859, 6.391, 19.88], [6.935, 9.246, 15.403], [3.466, 3.002, 23.588], [1.549, 9.72, 20.073], [4.432, 6.619, 16.482], [1.257, 9.934, 16.172], [5.539, 6.754, 23.701], [2.72, 1.133, 21.996], [1.674, 6.452, 22.156], [6.775, 3.592, 15.176], [6.742, 10.054, 20.122], [5.998, 4.281, 24.205], [2.378, 3.384, 19.848], [6.058, 1.536, 19.682], [7.048, 1.697, 15.587], [0.759, 10.145, 18.197], [6.827, 2.795, 23.286], [10.17, 9.78, 13.86], [4.636, 4.899, 12.756], [8.01, 6.866, 15.506], [8.085, 6.564, 13.176], [8.248, 0.062, 14.223], [3.013, 4.776, 17.561], [5.284, 0.27, 15.525], [0.4, 4.453, 17.563], [5.716, 3.074, 13.294], [1.503, 1.235, 14.388], [3.987, 9.553, 12.657], [3.376, 0.196, 14.501], [10.18, 7.012, 13.694], [4.059, 9.541, 16.891], [1.688, 5.912, 13.752], [9.576, 5.326, 15.932], [1.721, 6.637, 15.86], [3.453, 4.995, 14.592], [6.048, 5.984, 13.928], [4.282, 9.63, 19.423]]}, "structure_after_r2SCAN": {"cell_angstrom": [10.5, 10.5, 30.0], "elements": "Si Si O O Si O Si O Si Si O O O O O O Si O O Si O O Si O O O O O Si O O O O Si O O Si Si O O Si O Si Si O O Si Si O O O O O O Si O O O O O O O Si O O Si O Si Si O O Si O O O O O O Hf O Hf O O O Hf O O O O O O O Hf O O Hf O O O Hf O Hf Hf Hf Hf O Hf O Hf Hf O Hf O O O O O Hf O O Hf Hf O O Hf Hf O O O O O O O O O Hf Hf O O O Hf O Hf Hf O Lu O Lu Lu O Dy O O Dy Dy O O O Lu Dy O O O O", "tags": "01010000111000011101111001001111111001100001110001010110001110011110111022211112211121111122122211112122122121122121211221212111121112221121111211111111111111111111", "positions_angstrom": [[4.026, 0.804, 6.444], [9.066, 4.16, 10.752], [7.85, 9.579, 5.598], [6.842, 7.328, 10.225], [6.425, 9.243, 6.356], [7.815, 1.216, 8.812], [9.622, 6.257, 6.273], [5.628, 2.714, 9.091], [2.944, 6.752, 10.27], [2.948, 2.254, 11.246], [1.672, 6.291, 9.355], [0.784, 2.546, 5.753], [5.471, 4.987, 5.804], [0.204, 5.222, 5.573], [9.85, 6.064, 7.892], [4.309, 6.862, 9.326], [7.086, 2.319, 9.688], [1.523, 9.791, 9.472], [6.724, 6.075, 7.865], [5.918, 6.431, 9.296], [9.443, 3.019, 11.852], [3.724, 3.624, 10.643], [9.471, 3.203, 13.45], [9.876, 7.841, 5.926], [8.093, 5.905, 5.764], [2.836, 8.259, 10.893], [2.8, 4.302, 5.692], [1.184, 4.244, 7.766], [6.988, 8.751, 11.042], [6.861, 1.858, 11.224], [9.439, 1.76, 14.158], [2.266, 1.76, 9.858], [6.113, 0.383, 13.273], [4.695, 3.95, 9.382], [5.683, 5.024, 10.131], [3.598, 0.368, 7.977], [8.024, 10.09, 8.721], [1.529, 9.267, 10.966], [5.557, 9.4, 11.08], [4.524, 2.376, 6.288], [1.084, 0.961, 6.056], [5.212, 10.276, 5.972], [9.383, 9.387, 6.168], [0.282, 8.251, 13.145], [10.484, 4.479, 10.06], [5.28, 4.303, 16.15], [1.238, 4.073, 6.154], [2.177, 0.593, 8.766], [4.113, 4.438, 7.945], [1.94, 10.385, 12.031], [6.049, 7.687, 5.957], [3.002, 5.913, 11.695], [2.629, 0.649, 5.576], [8.145, 9.564, 10.218], [5.724, 1.623, 12.342], [6.734, 9.429, 7.958], [9.28, 9.691, 7.773], [1.032, 0.646, 7.644], [8.084, 3.566, 9.622], [0.186, 4.094, 14.053], [0.304, 8.355, 11.496], [10.432, 10.447, 5.475], [4.257, 4.004, 6.387], [4.28, 1.33, 11.624], [8.444, 5.448, 11.386], [3.826, -0.156, 17.97], [1.843, 7.983, 13.647], [0.467, 5.274, 8.786], [3.814, 5.017, 16.08], [7.657, 8.504, 12.509], [5.102, 3.048, 19.437], [6.55, 6.152, 6.271], [5.389, 9.482, 23.489], [7.854, 8.063, 22.147], [2.839, 9.606, 23.603], [-0.01, 1.391, 17.771], [1.926, 7.949, 17.739], [0.198, 0.905, 21.643], [1.081, 5.998, 17.774], [10.362, 9.634, 23.646], [9.69, 1.059, 23.293], [5.106, 0.812, 17.72], [0.2, 7.866, 21.667], [4.427, 8.379, 14.407], [9.457, 4.397, 23.16], [2.16, 2.7, 12.537], [6.62, 7.759, 17.446], [7.137, 6.474, 20.141], [8.817, 10.295, 16.152], [0.255, 4.465, 21.614], [2.95, 6.263, 23.53], [7.878, 4.211, 21.976], [3.841, 4.486, 19.796], [0.454, 2.722, 23.439], [8.323, 6.089, 23.62], [6.61, 9.667, 21.92], [8.196, 4.186, 13.892], [9.426, 9.122, 18.332], [7.661, 1.654, 18.688], [2.555, 8.186, 15.64], [5.418, 1.007, 21.684], [2.806, 7.93, 19.569], [4.093, 7.945, 23.041], [1.783, 2.718, 21.914], [6.003, 7.77, 19.397], [2.606, 7.972, 21.627], [1.495, 9.669, 21.996], [5.125, 4.834, 21.426], [4.145, 0.759, 23.294], [1.631, 2.67, 17.693], [9.812, 6.782, 17.234], [9.516, 7.738, 23.198], [0.263, 6.149, 23.502], [5.225, 8.053, 21.352], [2.684, 4.51, 21.686], [2.48, 0.686, 18.108], [5.671, 1.449, 24.301], [5.864, 7.298, 15.38], [4.339, 6.532, 19.231], [8.541, 2.669, 24.002], [6.819, 6.037, 22.103], [8.609, 1.618, 17.025], [7.929, 0.579, 22.572], [8.243, 3.558, 16.452], [4.213, 4.646, 23.195], [8.449, 8.331, 16.821], [2.046, 2.336, 15.854], [1.766, 6.133, 19.715], [6.861, 9.056, 15.251], [3.37, 2.723, 23.364], [1.456, 9.444, 19.847], [4.108, 6.623, 16.251], [1.252, 9.666, 15.998], [5.442, 6.475, 23.477], [2.623, 0.854, 21.772], [1.577, 6.173, 21.932], [6.724, 3.452, 15.139], [6.64, 9.775, 19.894], [5.902, 4.002, 23.981], [2.303, 3.121, 19.64], [5.963, 1.277, 19.498], [6.907, 1.568, 15.57], [0.674, 9.912, 17.99], [6.731, 2.516, 23.062], [10.14, 9.567, 13.745], [4.574, 4.791, 12.668], [7.914, 6.681, 15.343], [7.979, 6.471, 13.064], [8.204, -0.155, 14.045], [2.948, 4.594, 17.425], [5.215, 0.102, 15.401], [0.291, 4.214, 17.405], [5.642, 2.98, 13.274], [1.499, 1.074, 14.218], [3.992, 9.524, 12.556], [3.483, 0.373, 14.218], [10.112, 6.804, 13.529], [3.909, 9.372, 16.687], [1.575, 5.613, 13.584], [9.534, 5.182, 15.751], [1.474, 6.292, 15.704], [3.376, 4.819, 14.482], [5.918, 6.014, 13.706], [4.174, 9.386, 19.22]]}, "notes_on_the_results": {"known_limit": "Where our DFT code holds a lanthanide's 4f shell in the core, it uses pslibrary's PAW files with an added f projector. That projector was set by agreement with VASP, so a repeat in VASP isn't wholly independent. "}, "run_times": ["melt and quench of 2 cells with the learned potential PET-MAD, 64 runs (164 atoms): 3,044 to 5,144 s each on 4 vCPUs (AMD EPYC).", "r²SCAN relaxation in our DFT code, 128 runs (164 atoms): 127 to 1,263 s each on 16 vCPUs (AMD EPYC, Intel Xeon).", "HSE06 single point in our DFT code, 4 runs (164 atoms): 567 to 900 s each on 16 vCPUs (AMD EPYC)."]}